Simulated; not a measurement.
{"formula": "Y6Pd5Ga", "space_group": "Cmmm", "property": "electric field gradients and quadrupole couplings", "method": {"name": "r²SCAN", "program": "our DFT code", "known_error": "In our tests on 74 crystals, 83 quadrupole couplings of various elements lay typically 10% from the measured ones, and within 25% four times in five, though small ones can be far off."}, "notes": ["The gradients are for atoms at rest. Vzz is the tensor's principal value of largest size. A coupling is the size of eQVzz/h, for the isotope's tabulated quadrupole moment Q (Stone, IAEA, INDC(NDS)-0833, 2021). A site's number counts its element's sites in the structure's order."], "caution": "Some of these results are doubtful; see the notes after them.", "values": {"sites": {"Y1": {"Vzz_1e21_V_per_m2": -0.81, "asymmetry": 0.18}, "Y2": {"Vzz_1e21_V_per_m2": 0.85, "asymmetry": 0.19}, "Pd1": {"Vzz_1e21_V_per_m2": -2.86, "asymmetry": 0.99, "isotope": "105Pd", "quadrupole_coupling_size_MHz": 45.6, "highest_NQR_line_MHz": 12.1}, "Pd2": {"Vzz_1e21_V_per_m2": null}, "Pd3": {"Vzz_1e21_V_per_m2": 1.78, "asymmetry": 0.76, "isotope": "105Pd", "quadrupole_coupling_size_MHz": 28.4, "highest_NQR_line_MHz": 7.8}, "Ga": {"Vzz_1e21_V_per_m2": -1.55, "asymmetry": 0.32, "Vzz_axis": "along b", "isotope": "69Ga", "quadrupole_coupling_size_MHz": 6.42, "highest_NQR_line_MHz": 3.26}}}, "structure": {"cell": {"a": 4.98, "b": 14.958, "c": 6.991}, "sites": [["Y", "4k", 0, 0, 0.2443], ["Y", "8n", 0, 0.3315, 0.25], ["Pd", "2b", 0.5, 0, 0], ["Pd", "4i", 0, 0.1685, 0], ["Pd", "4j", 0, 0.1572, 0.5], ["Ga", "2c", 0.5, 0, 0.5]], "relaxed_in": "r²SCAN", "starting_structure": "a calculated one from the Alexandria database"}, "ground_state": {"method": "r²SCAN", "program": "our DFT code", "energy_above_hull_meV_per_atom": 55, "magnetic_order": "none"}, "notes_on_the_results": {"notes": ["In 10²¹ V/m², Vzz comes out as −0.99 (asymmetry 0.31) at Pd2. That isn't given as a value, since it changes much with the k-points.", "By Löwdin's projections, Ga's p orbital along the axis of Vzz holds 0.90 electrons, and the two across it 0.87 each on average. These counts move charge from anions to cations, so they compare only between sites with like neighbours, and to about 0.03 electron. In our tests an imbalance of under 0.2 electron followed the gradient poorly.", "The gradient at Pd1 and Pd3 is what is left of large parts that cancel. In our repeats of gradients over 0.3 × 10²¹ V/m² that passed our other checks, our DFT code's and VASP's sizes differed by over a quarter at 3 of 36 sites of Pd and 12 of 55 of Pt.", "At Y1, Y2, Pd1 and Pd3, a coarser mesh of k-points may change the gradient by up to a quarter, or by 0.04 × 10²¹ V/m² where it is small.", "Where the asymmetry is near 1, Vzz's sign and axis say little."]}, "run_times": {"this_property": ["Our DFT code, r²SCAN single point with electric field gradients, 2 runs (12 atoms): 12 s (756 k-points) and 12 s (360 k-points) on 16 vCPUs (AMD EPYC).", "Our DFT code, r²SCAN single point (12 atoms, 360 k-points): 10 s on 16 vCPUs (AMD EPYC).", "Together these used 9.1 vCPU-minutes."]}}